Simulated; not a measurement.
{"material": "amorphous Ge₁₄Si₁₄As₈Te₆₄", "family": "selector and phase-change alloys", "design": {"base": "Te", "second": "As", "second_percent": 8, "third": "Ge", "third_percent": 14, "fourth": "Si", "fourth_percent": 14}, "nominal_atomic_percent": {"As": 8.0, "Ge": 14.0, "Si": 14.0, "Te": 64.0}, "method": "One cell of this glass, which learned potentials quenched from the melt and DFT then relaxed. One cell's values scatter about the glass's. The melts were cooled under a load, which was chosen to bring six trial glasses near their measured densities. So fast a quench leaves more disorder than a real glass has, and the composition may really crystallise or unmix. VASP then calculated the cells in r²SCAN+rVV10 at one k-point, without spin. A cell counts as relaxed if no force is over 0.15 eV/Å. A learned potential proposes how the ions follow a strain or a field, and directions in which it slides are pinned. That can leave one cell's modulus a fifth too high. The moduli are Voigt's averages, an upper bound. Neighbours are counted within 0.4 Å of the sum of their covalent radii but not across four-membered rings, and their means are over the atoms. The mean bond length averages each kind of bond's median. The formation energy is from the elements' crystals and molecules, whose runs had their own cutoff and k-meshes, with no correction. The electrons' responses are plain r²SCAN's. The spectrum is of independent electrons on a finer mesh, with the empty bands raised by HSE06's shift. Tauc's line is fitted where α is 100,000 to 400,000 per cm. The index is at 1550 nm, from that spectrum alone. The index leaves out the defects' absorption, below the Tauc gap or under 0.25 eV in r²SCAN. A nearly gapless cell's index can be a fifth from the others'.", "check_against_measurements": {"summary": "Against measurements on chalcogenide films and glasses, this method's mean error, and its root-mean-square error in a change, were: density 3% low and 4% (32 cases, and 1 with no value); Young's modulus 14% low and 20% (32 cases); index 7% high and 11% (18 cases); dielectric constant κ 4% high and 24% (8 cases, and 2 with no value); Tauc gap 22% low and 29% (27 cases). Over amorphous materials of all sorts, they were 1% high and 2% for 50 bond lengths, and 1% high and 13% for 53 coordination numbers. Between like materials the Tauc gap did no better than predicting no change. There were too few cases to judge dielectric constant κ. No formation energy or thermal conductivity was compared.", "properties": {"density": {"bar": "met", "least_change_taken_as_resolved": "10%"}, "Young's modulus": {"bar": "missed, with an error in a change of 20%, against a bar of 13% and 44% for predicting no change", "least_change_taken_as_resolved": "22%"}, "refractive index": {"bar": "missed, with an error in a change of 11%, against a bar of 3.5% and 22% for predicting no change", "least_change_taken_as_resolved": "13%"}, "mean bond length": {"bar": "missed, with an error in a change of 2.7% among films, against a bar of 2% and 22% for predicting no change", "least_change_taken_as_resolved": "4%"}, "mean coordination number": {"bar": "missed, with an error in a change of 13% (15% among films), against a bar of 10% and 69% for predicting no change", "least_change_taken_as_resolved": "17%"}}, "failed": {"Tauc gap, between like materials": "an error in a change of 29%, against a bar of 9% and 24% for predicting no change"}}, "atoms_in_the_cell": {"As": 8, "Ge": 14, "Si": 14, "Te": 64}, "density_g_per_cm3": 4.912, "youngs_modulus_gpa": 18.784, "mean_coordination": 2.68, "mean_bond_length_angstrom": 2.599, "formation_energy_ev_per_atom": 0.05, "bulk_modulus_gpa": 13.938, "shear_modulus_gpa": 7.364, "failures": [], "structure_from_the_learned_potential": {"cubic_cell_side_angstrom": 15.0, "positions_angstrom": {"As": [[10.464, 4.474, 12.779], [4.854, 10.518, 10.946], [2.379, 0.206, 12.996], [10.106, 2.682, 11.074], [7.929, 6.983, 14.303], [2.422, 8.209, 12.887], [4.556, 5.027, 6.434], [3.951, 14.183, 9.9]], "Ge": [[13.752, 7.398, 3.801], [7.909, 11.237, 2.474], [1.257, 6.274, 13.887], [14.208, 14.987, 5.93], [13.516, 7.544, 11.382], [3.378, 2.285, 3.551], [0.592, 4.724, 2.115], [1.54, 12.079, 6.581], [1.036, 12.624, 3.515], [14.04, 11.047, 0.904], [1.137, 2.916, 0.52], [4.573, 6.996, 12.546], [11.07, 11.774, 13.919], [1.036, 9.959, 9.664]], "Si": [[9.685, 3.547, 14.848], [4.073, 2.905, 7.564], [6.482, 4.003, 5.388], [7.782, 7.357, 6.708], [3.126, 1.225, 10.896], [2.915, 13.167, 11.847], [10.007, 13.548, 10.769], [11.511, 14.723, 8.168], [7.18, 1.877, 2.13], [13.649, 7.513, 7.694], [7.246, 9.134, 5.289], [12.322, 1.918, 8.305], [7.979, 11.18, 6.224], [6.61, 12.011, 10.154]], "Te": [[1.517, 11.663, 1.176], [0.12, 0.07, 3.513], [10.311, 14.704, 13.013], [5.596, 3.803, 2.968], [7.394, 2.403, 14.643], [5.91, 6.537, 8.199], [5.145, 2.688, 11.565], [12.049, 7.41, 5.761], [9.341, 2.037, 3.39], [12.767, 9.595, 2.688], [12.387, 13.225, 10.002], [14.572, 11.207, 5.134], [13.085, 5.802, 9.406], [9.296, 4.486, 9.246], [3.304, 12.63, 4.751], [1.694, 7.511, 10.472], [6.251, 14.291, 11.172], [6.184, 12.282, 7.639], [8.495, 5.521, 5.128], [11.208, 2.075, 1.185], [3.891, 5.18, 10.73], [4.764, 8.667, 5.088], [10.213, 10.605, 7.171], [5.906, 14.757, 2.205], [13.663, 9.909, 8.548], [9.482, 8.173, 8.402], [0.855, 6.499, 7.065], [0.604, 14.064, 7.962], [8.024, 14.384, 14.789], [2.898, 10.423, 7.989], [10.849, 8.14, 11.879], [14.056, 2.5, 6.568], [7.185, 1.681, 5.98], [6.194, 2.13, 8.694], [8.861, 11.284, 11.026], [12.712, 2.417, 10.726], [13.104, 5.164, 2.623], [1.647, 3.996, 4.344], [9.196, 5.627, 1.199], [9.089, 14.917, 8.854], [2.562, 4.014, 13.689], [5.463, 6.164, 14.831], [8.489, 12.89, 4.429], [0.728, 11.951, 11.382], [11.546, 8.878, 14.439], [2.985, 1.127, 1.229], [13.77, 5.754, 13.414], [14.867, 14.61, 13.762], [5.316, 11.463, 2.038], [8.577, 8.837, 3.179], [3.429, 1.084, 5.877], [4.399, 11.692, 13.253], [8.513, 11.48, 14.911], [14.024, 2.187, 14.117], [6.46, 8.532, 11.539], [13.996, 9.95, 13.545], [11.79, 13.977, 5.81], [8.013, 5.26, 12.29], [4.63, 8.855, 2.366], [12.348, 12.997, 0.98], [10.797, 3.494, 7.131], [2.02, 2.71, 9.13], [1.212, 7.755, 4.631], [1.661, 6.957, 1.368]]}}, "structure_relaxed_by_dft": {"cubic_cell_side_angstrom": 15.096, "positions_angstrom": {"As": [[10.548, 4.427, 13.055], [4.934, 10.489, 10.836], [2.385, 0.251, 12.922], [10.35, 2.69, 11.254], [8.04, 6.96, 14.497], [2.455, 8.222, 13.065], [4.634, 5.15, 6.488], [3.989, 14.397, 9.815]], "Ge": [[13.895, 7.487, 3.802], [7.91, 11.153, 2.357], [1.229, 6.223, 13.956], [14.206, 0.033, 5.926], [13.522, 7.646, 11.49], [3.42, 2.294, 3.66], [0.622, 4.721, 2.127], [1.506, 12.271, 6.632], [0.932, 12.745, 3.518], [14.171, 11.02, 0.842], [1.165, 2.826, 0.63], [4.631, 7.072, 12.654], [11.217, 11.6, 13.891], [1.103, 10.172, 9.74]], "Si": [[9.706, 3.444, 15.077], [4.094, 3.007, 7.592], [6.515, 4.07, 5.416], [7.837, 7.407, 6.758], [3.149, 1.323, 10.869], [2.893, 13.34, 11.722], [10.009, 13.606, 10.85], [11.579, 14.892, 8.321], [7.146, 1.779, 2.206], [13.892, 7.678, 7.727], [7.278, 9.174, 5.324], [12.378, 1.999, 8.391], [8.112, 11.225, 6.133], [6.669, 12.055, 10.059]], "Te": [[1.521, 11.718, 1.224], [14.949, 0.042, 3.435], [10.332, 14.691, 13.147], [5.612, 3.8, 2.998], [7.429, 2.286, 14.806], [6.035, 6.54, 8.306], [5.13, 2.804, 11.617], [12.265, 7.44, 5.826], [9.334, 1.946, 3.48], [12.878, 9.696, 2.72], [12.421, 13.386, 10.185], [14.645, 11.289, 5.207], [13.259, 5.972, 9.403], [9.5, 4.623, 9.647], [3.206, 12.91, 4.749], [1.663, 7.729, 10.622], [6.276, 14.311, 11.124], [6.312, 12.394, 7.537], [8.564, 5.54, 5.198], [11.22, 1.964, 1.336], [3.897, 5.239, 10.851], [4.749, 9.112, 5.241], [10.34, 10.614, 7.078], [5.825, 14.798, 2.456], [13.844, 10.067, 8.584], [9.541, 8.278, 8.429], [1.02, 6.734, 7.047], [0.539, 14.285, 7.968], [8.098, 14.302, 14.788], [2.992, 10.755, 8.104], [10.88, 8.156, 12.038], [13.96, 2.556, 6.509], [7.103, 1.723, 6.044], [6.227, 2.227, 8.735], [8.892, 11.329, 10.992], [12.963, 2.542, 10.787], [13.233, 5.24, 2.619], [1.652, 4.005, 4.395], [9.161, 5.516, 1.335], [9.137, 15.067, 8.988], [2.576, 3.981, 13.869], [5.5, 6.304, 14.967], [8.652, 12.831, 4.244], [0.653, 12.201, 11.323], [11.734, 8.843, 14.564], [3.092, 1.045, 1.392], [13.853, 5.736, 13.373], [15.005, 14.677, 13.79], [5.32, 11.386, 1.83], [8.485, 8.736, 3.155], [3.391, 1.113, 6.01], [4.314, 11.72, 13.075], [8.636, 11.392, 14.909], [14.097, 2.114, 14.345], [6.546, 8.607, 11.704], [14.236, 9.868, 13.587], [11.821, 14.032, 5.986], [8.087, 5.198, 12.504], [4.66, 8.833, 2.518], [12.512, 13.01, 0.742], [10.593, 3.423, 7.371], [2.011, 2.839, 9.143], [1.303, 7.853, 4.542], [1.636, 6.971, 1.327]]}}, "run_times": ["melt and quench on a learned NEP in LAMMPS, and an anneal on PET-MAD-S 1.6, 6 runs (100 atoms): 923 to 1,061 s each on 4 vCPUs (AMD EPYC).", "r²SCAN+rVV10 relaxation in VASP, 6 runs (100 atoms): 734 to 1,458 s each on 16 vCPUs (AMD EPYC, Intel Xeon).", "r²SCAN response to a field in VASP (100 atoms): 1,736 s on 16 vCPUs (Intel Xeon).", "r²SCAN+rVV10 force constants in VASP (100 atoms): 602 s on 16 vCPUs (Intel Xeon).", "r²SCAN+rVV10 elastic constants in VASP, 6 runs (100 atoms): 792 to 1,530 s each on 16 vCPUs (AMD EPYC, Intel Xeon).", "HSE06 levels in VASP, 4 runs (100 atoms): 201 to 305 s each on 16 vCPUs (AMD EPYC, Intel Xeon).", "r²SCAN optical spectrum in VASP, 4 runs (100 atoms): 690 to 910 s each on 16 vCPUs (AMD EPYC).", "r²SCAN response to a field in VASP, with no result, 3 runs: 100 to 182 s each on 16 vCPUs (AMD EPYC)."]}